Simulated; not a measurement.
{"property": "capture of carriers at a defect's level", "host": "β-Si₃N₄", "formula": "Si3N4", "space_group": "P6_3/m", "defect": "Re on a site of Si", "symbol": "Re_Si", "level": "(-2/-3)", "series": ["Capture at the levels of Re_Si in β-Si₃N₄", "Capture at the (-2/-3) level of Re_Si in β-Si₃N₄, alone and with a neighbouring defect", "Capture at the (-2/-3) level of defects on a site of Si in β-Si₃N₄", "Capture at the (-2/-3) level of Re on a cation's site, in several hosts"], "method": "Every value is calculated by DFT, and not measured, in our plane-wave PAW DFT code. Each is under its method's name: the screened hybrid HSE06; DD-r²SCAN, which is r²SCAN with a share of 1/ε∞ = 0.248 of unscreened exact exchange; the middle-range hybrid HISS; or plain r²SCAN, whose gap is too narrow. The cell has 168 sites, on r²SCAN's lattice, with one mean-value k-point and smooth cutoffs centred on 480 eV (HSE06 and HISS) and 510 eV (DD-r²SCAN and r²SCAN). Each charge's start came from a search of many sites, shapes and spins in r²SCAN and HSE06. HSE06 relaxed those starts. To find two states that a downhill path joins, one charge's structure is then given the other charge and relaxed. Each method relaxed both states at those spins, and followed each along the line through the minima, with closed shells kept unpolarised. Lower electronic states were searched for at both minima's structures, and not at the other points. The points take a looser SCF tolerance than the default, which moved a test's energy by under 0.2 meV. Where the carrier leaves its orbital on the defect, the difference of the two curves is extended as a straight line. Levels have Kumagai and Oba's correction (Phys. Rev. B 89, 195205), and count from that method's own band edges. The ions beyond the cell are added, as a second vibration that a point charge displaces, to the relaxation energies, Huang–Rhys factors, light, barriers and cross-sections. Cross-sections follow Alkauskas, Yan and Van de Walle (Phys. Rev. B 90, 075202), on each method's anharmonic curves. All take HSE06's electron–phonon coupling with the bands within 26 meV of the edge, uncorrected for the cell's charge, and a point charge's Sommerfeld factor at HSE06's harmonic mean mass. That analysis is by our own code. There is no spin–orbit coupling, dispersion term, vibrational entropy or narrowing of the gap by vibrations.", "lab_check": {"result": "This kind missed most of the marks that were set before it was compared with measurements. Only its levels passed. The figures are HSE06's, mostly for Si, Ge and GaN, and no gate oxide or silicon nitride was checked.", "levels": "Passed in HSE06 and DD-r²SCAN, and missed in the other two. 55 of 57 were found, and missed by 0.13 eV on average (10% of the gap), and by up to 0.67. DD-r²SCAN's missed by 0.13, HISS's by 0.18 and r²SCAN's by 0.28. Differences within a host missed by 0.14 eV, which is 90% of their mean size, though those over 0.2 eV had the right sign in 93% of pairs. The only three in oxides (Ga₂O₃ and ZnO) were all about 0.4 eV too shallow (34 to 71% of their depth). HSE06's gaps of GaN and AlN are 8% too narrow, and the other hybrids' 5 to 16% too wide. Oxides' gaps may be further off.", "relaxation_energies": "Missed. 20 were too large by 0.17 eV on average (53% of the measured mean), as an offset and not a factor, and the other hybrids' were larger still. In GaN about 0.07 eV of that comes from how the measured ones are defined. Changes within a host were good to 28%, and those over 0.1 eV had the right sign in 96% of pairs. Ten phonon energies were 37% too low, largely as they leave out the ions beyond the cell.", "light": "Missed. All 16 energies were too low, by 0.45 eV on average (17%; DD-r²SCAN's missed by 12% and HISS's by 11%) and by up to 1.3 in ZnO, though changes over 0.2 eV within a host all had the right sign. Ten widths in GaN were within 11% on average, but their order was unreliable.", "cross_sections": "Missed badly. 30 of 44 got a value. The 16 that release under three times their relaxation energy were off by a median factor of 10, and by up to 10⁵. The other 14 were off by a median factor of about 6,000, and by up to 10¹⁰ or more, nearly all too low, as were all 7 at attractive centres.", "barriers": "Missed. The cross-sections' own had a value for only 11, which missed by 0.02 eV on average, or as much as their size. Of the 16 classical barriers on the curves, 8 were under 0.1 eV, and the rest were 0.12 to 2.3 eV. So a high barrier or a small cross-section here doesn't show that the real capture is slow."}, "known_error": "A random sample, of 69 levels of 25 defects, was repeated in HSE06 in a cell about twice as large, at one k-point. In gaps over 2 eV the levels moved by 0.3% of the gap on average, the relaxation energies by 1.5% of their mean and the barriers by 5% of theirs. In narrower gaps those were 1.3%, 7% and 27%, the last mostly in a few cases. Cross-sections typically moved under twofold, but at worst by over 10⁵ (in Ge). By the later, fuller set of those repeats, about one in nine distances between the minima, and one in seven Huang–Rhys factors, moved by 10% or more. Searching 26 crossings in all coordinates changed their barriers by about 20% of their mean, and lowered 5 by over 0.1 eV. In a small cell, VASP's HSE06 repeated 172 sums of the two relaxation energies to 0.3% of their mean in the wider gaps, and to 0.5% in the narrower. In one more it ended in another electronic state, and was 55% higher. A barrier that rests on an extended curve is rough. Searching 47 defects again, with three times the random moves, found a state that was over 0.1 eV lower at 5 of their 154 stable charges (3%), all in oxides.", "definitions": "Q is the mass-weighted distance along the straight line from the higher charge's minimum (x = 0) to the lower's (x = 1). A charge's relaxation energy is its energy at the other's structure above its own minimum. Its phonon energy is from the cell's curvature along Q about that minimum, and its Huang–Rhys factor counts the phonons in its relaxation. A barrier on the curves is the least classical energy at which the two states meet, with the carrier at its band's edge. Tunnelling or a crossing off the line can make a real activation energy far lower, and a repulsive centre's field adds to it. Marcus's is (released − λ)²/4λ, for the mean relaxation energy λ, where the two are within twofold. A capture is inverted if it releases more than the final charge's relaxation energy. Light's energies are vertical ones, between the level and that band's edge. They're given where they lie in the gap and both charges keep the carrier on the defect, and don't show that it glows. A width is at half height, for a Gaussian. It takes one vibration along the line for all those in the cell, and so is narrower than they would give wherever soft and stiff ones both take part. A cross-section is for direct capture by many phonons alone, into one final structure, and is the coefficient over √(3kT/m), with the density-of-states mass. It leaves out capture through excited or hydrogen-like states, other vibrations, Auger capture and light, so a real one can be far larger. The carrier is taken to be in its band, though many oxides trap holes by themselves. A host's atom between the sites, with an empty site beside it, has sometimes just swung aside by about 1 Å, with its bonds whole. A small v is a vacancy.", "notes_with_values_in_HSE06_unless_they_name_another_method": ["Some of these results are doubtful; see the notes after them."], "band_gap_eV": {"HSE06": 5.77, "DD-r²SCAN": 6.95, "HISS": 6.62, "r²SCAN": 4.99}, "level_above_valence_band_eV": {"HSE06": 3.73, "DD-r²SCAN": 4.36, "HISS": 4.32, "r²SCAN": 3.18}, "distance_between_the_minima_u½Å": {"HSE06": 2.93, "DD-r²SCAN": 2.11, "HISS": 2.91, "r²SCAN": 2.17}, "longest_move_of_an_atom_Å": {"HSE06": 0.41, "DD-r²SCAN": 0.14, "HISS": 0.41, "r²SCAN": 0.14}, "part_of_each_relaxation_energy_from_ions_beyond_the_cell_eV": 0.21, "states": [{"charge": -2, "net_spin_μB": 1, "structure_in_HSE06": "One N lies between the sites, with 1 Re at 1.65 Å, 5 Si at 2.63 to 3.17 Å and 6 N at 2.72 to 2.80 Å. One Re lies 0.77 Å from a 4-fold site of Si, with 4 N at 1.65 to 2.35 Å and 2 Si at 2.47 Å. A 3-fold site of N is empty, 1.97 Å from the N and 1.17 Å from the Re. Those two atoms are 1.65 Å apart. Only an atom's twelve nearest neighbours are counted, and others may be as near as the last.", "relaxation_energy_eV": {"HSE06": 0.98, "DD-r²SCAN": 0.86, "HISS": 1.04, "r²SCAN": 0.82}, "phonon_energy_meV": {"HSE06": 31, "DD-r²SCAN": 35, "HISS": 32, "r²SCAN": 33}, "Huang_Rhys_factor": {"HSE06": 27.0, "DD-r²SCAN": 20.0, "HISS": 27.0, "r²SCAN": 20.0}}, {"charge": -3, "net_spin_μB": 0, "structure_in_HSE06": "One N lies between the sites, with 1 Re at 1.68 Å, 3 Si at 2.10 to 2.47 Å and 3 N at 2.47 to 2.66 Å. One Re lies 0.86 Å from a 4-fold site of Si, with 4 N at 1.68 to 2.34 Å and 2 Si at 2.38 Å. A 3-fold site of N is empty, 1.75 Å from the N and 1.03 Å from the Re. Those two atoms are 1.68 Å apart.", "relaxation_energy_eV": {"HSE06": 0.83, "DD-r²SCAN": 0.85, "HISS": 0.84, "r²SCAN": 0.82}, "phonon_energy_meV": {"HSE06": 30, "DD-r²SCAN": 35, "HISS": 30, "r²SCAN": 33}, "Huang_Rhys_factor": {"HSE06": 23.0, "DD-r²SCAN": 20.0, "HISS": 23.0, "r²SCAN": 20.0}}], "electron_capture": {"reaction": "Re_Si(-2) + e⁻ → Re_Si(-3)", "centre": "repulsive", "energy_released_eV": {"HSE06": 2.04, "DD-r²SCAN": 2.59, "HISS": 2.31, "r²SCAN": 1.81}, "Marcus's_barrier_eV": {"HSE06": 0.36, "DD-r²SCAN": 0.89, "HISS": 0.5, "r²SCAN": 0.3}, "emitted_light_eV": {"HSE06": 1.21, "DD-r²SCAN": 1.75, "HISS": 1.47, "r²SCAN": 0.99}, "its_width_at_0_K_eV": {"HSE06": 0.47, "DD-r²SCAN": 0.52, "HISS": 0.47, "r²SCAN": 0.51}, "absorbed_light_that_frees_the_carrier_eV": {"HSE06": 3.02, "DD-r²SCAN": 3.46, "HISS": 3.35, "r²SCAN": 2.63}, "doubts_on_the_cross_section": "A point charge overstates the repulsion of so heavy or weakly screened a carrier.", "direct_multiphonon_cross_section_at_300_K_cm²": {"HSE06": 3.4e-24, "HISS": "under 1e-24"}, "in_HSE06": {"coupling_eV_per_u½Å": 0.017, "coupling_taken_at": "Re_Si(-3)", "Sommerfeld_factor_at_300_K": 1.1e-05, "coefficient_at_300_K_cm³_per_s": 4.7e-17, "cross_section_cm²": {"150 K": "under 1e-24", "450 K": 3.8e-23}, "its_activation_energy_near_300_K_eV": 0.15}}, "hole_capture": {"reaction": "Re_Si(-3) + h⁺ → Re_Si(-2)", "centre": "attractive", "energy_released_eV": {"HSE06": 3.73, "DD-r²SCAN": 4.36, "HISS": 4.32, "r²SCAN": 3.18}, "barrier_rests_on_an_extended_curve_in": "DD-r²SCAN and r²SCAN", "barrier_on_the_curves_eV": {"HSE06": "over 2.5", "DD-r²SCAN": "over 2.5", "HISS": "over 2.5"}, "Marcus's_barrier_eV": {"HSE06": 2.2, "DD-r²SCAN": "over 2.5", "HISS": "over 2.5", "r²SCAN": 1.68}, "emitted_light_eV": {"HSE06": 2.75, "DD-r²SCAN": 3.5, "HISS": 3.28, "r²SCAN": 2.35}, "its_width_at_0_K_eV": {"HSE06": 0.5, "DD-r²SCAN": 0.52, "HISS": 0.51, "r²SCAN": 0.51}, "absorbed_light_that_frees_the_carrier_eV": {"HSE06": 4.56, "DD-r²SCAN": 5.21, "HISS": 5.15, "r²SCAN": 4.0}, "doubts_on_the_cross_section": "In HSE06 the capture releases over three times its relaxation energy, where one vibration gives far too little, and other routes usually take over. An attractive centre often captures much faster through its hydrogen-like states.", "direct_multiphonon_cross_section_at_300_K_cm²": {"HSE06": "under 1e-24", "HISS": "under 1e-24"}, "in_HSE06": {"coupling_eV_per_u½Å": 0.02, "coupling_taken_at": "Re_Si(-2)", "Sommerfeld_factor_at_300_K": 62.0}}, "agreement_between_methods": {"the_level_lies": {"in the gap's upper half": "HSE06, DD-r²SCAN, HISS and r²SCAN"}, "the_lower_barrier_on_the_curves_is": {"the electron's": "HSE06, DD-r²SCAN, HISS and r²SCAN"}, "the_electron's_capture_is": {"inverted": "HSE06, DD-r²SCAN, HISS and r²SCAN"}, "the_hole's_capture_is": {"inverted": "HSE06, DD-r²SCAN, HISS and r²SCAN"}, "range_of_λ_among_the_hybrids_as_percent_of_its_mean": 9}, "atoms_in_HSE06": {"orbital_that_takes_the_carrier": "By Löwdin's projections at x = 0.5 and one k-point, which can make like atoms differ, it has 69% on Re1 (mostly d), 6% on N2 (mostly p) and 6% on N3 (mostly p), and 1% on the half of the atoms that is furthest from the defect.", "bonds_and_near_distances_that_change_most_Å_from_-2_to_-3": ["Si3–N1 2.628 → 2.096", "Si3–N4 1.751 → 1.857", "Si2–Re1 2.473 → 2.378", "Si1–Re1 2.474 → 2.379", "N3–Re1 2.107 → 2.194", "Re1–N2 2.106 → 2.194"], "columns": "atom | place at x = 0, in Å from the defect's middle | move to x = 1, in Å | moments at x = 0 and 1, in μB | Bader charges likewise", "nearest_atoms": ["N1 | -0.75 0.87 0.00 | -0.21 -0.35 0.00 | -0.08 0.00 | -0.85 -1.11", "Re1 | 0.69 0.06 0.00 | -0.07 -0.11 0.00 | 0.76 0.00 | 1.39 1.07", "Si1 | -0.65 -1.38 1.51 | 0.04 0.00 0.04 | 0.02 0.00 | 2.30 2.28", "Si2 | -0.65 -1.38 -1.51 | 0.04 0.00 -0.04 | 0.02 0.00 | 2.30 2.28", "N2 | 1.53 1.12 1.62 | 0.01 0.03 -0.03 | 0.07 0.00 | -2.18 -2.24", "N3 | 1.53 1.12 -1.62 | 0.01 0.03 0.02 | 0.07 0.00 | -2.18 -2.24", "Si3 | -3.12 -0.28 0.00 | 0.19 0.06 0.00 | 0.00 0.00 | 3.18 3.17", "N4 | -4.73 -0.95 0.01 | 0.09 0.04 0.00 | 0.00 0.00 | -2.39 -2.37"]}, "curves_in_HSE06": {"columns": "x | Q in u½Å | the cell's energy in eV above its own minimum, of Re_Si(-2) | of Re_Si(-3). Brackets mark a point that the curve leaves out, as one charge's electrons are changing their state there or before it, and a dash one that wasn't obtained.", "points": ["-1.44 | -4.23 | 2.617 | 4.593", "-1.09 | -3.20 | 1.418 | 3.144", "-0.74 | -2.18 | 0.622 | 2.053", "-0.40 | -1.17 | 0.168 | 1.255", "0.00 | 0.00 | 0.000 | 0.625", "0.25 | 0.73 | 0.057 | 0.359", "0.50 | 1.47 | 0.213 | 0.170", "0.75 | 2.20 | 0.453 | 0.048", "1.00 | 2.93 | 0.773 | 0.000", "1.44 | 4.24 | 1.648 | 0.245", "1.66 | 4.88 | 2.337 | 0.654", "1.90 | 5.56 | 3.413 | 1.463"]}, "host_crystal": {"primitive_cell_Å": ["0.0000 0.0000 -2.9061", "3.8027 -6.5865 0.0000", "-7.6055 0.0000 0.0000"], "supercell_matrix": [[0, 2, 1], [0, 1, -1], [-4, -1, 0]], "nearest_image_Å": 13.2, "means_over_directions_in_r²SCAN": {"optical_permittivity": 4.02, "static_permittivity": 7.75, "mean_longitudinal_optical_phonon_meV": 130}, "masses_of_one_band_and_valley_in_HSE06": {"electron": {"density_of_states": 0.71, "harmonic_mean": 0.47}, "hole": {"density_of_states": 1.0, "harmonic_mean": 0.96}}}, "notes_on_the_results": {"notes_with_values_in_HSE06_unless_they_name_another_method": ["Re_Si(-2) is never the lowest charge (a negative U), by at least 0.59 eV: -1 and -3 are equal at 4.32 eV from the valence band's edge.", "In DD-r²SCAN and r²SCAN an atom ended over 0.25 Å from its start, so the values are for another structure than HSE06's."]}, "run_times": ["HSE06 relaxation and search for lower electronic states in our DFT code, 3 runs (168 atoms): 22 to 24 s each on one H200.", "HSE06 in our DFT code: both charges' relaxations, the points of both curves, and the searches for lower electronic states (168 atoms): 128 s on one H200.", "HSE06 relaxation of the perfect supercell, and band edges in the primitive cell, in our DFT code (168 atoms): 27 s on one H200.", "HSE06 electron–phonon couplings with the band edges in our DFT code (168 atoms): 91 s on one H200.", "DD-r²SCAN in our DFT code: both charges' relaxations, the points of both curves, and the searches for lower electronic states (168 atoms): 176 s on one H200.", "DD-r²SCAN relaxation of the perfect supercell, and band edges in the primitive cell, in our DFT code (168 atoms): 17 s on one H200.", "HISS in our DFT code: both charges' relaxations, the points of both curves, and the searches for lower electronic states (168 atoms): 176 s on one H200.", "HISS relaxation of the perfect supercell, and band edges in the primitive cell, in our DFT code (168 atoms): 37 s on one H200.", "r²SCAN in our DFT code: both charges' relaxations, the points of both curves, and the searches for lower electronic states (168 atoms): 470 s on 32 vCPUs (Intel Xeon).", "r²SCAN relaxation of the perfect supercell, and band edges in the primitive cell, in our DFT code (168 atoms): 12 s on 32 vCPUs (AMD EPYC)."]}